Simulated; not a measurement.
{"formula": "IrAs2", "space_group": "P2_1/c", "property": "the gap, split-off energies, and Rashba and valley splittings of an insulator", "method": {"name": "a study of the band edges with spin–orbit coupling, starting from the crystal as relaxed in r²SCAN", "program": "dft", "settings": {"functional": "r2SCAN"}, "run_in": "r²SCAN with spin–orbit coupling", "as_run": ["The DFT code calculated the crystal again in r²SCAN with spin–orbit coupling, self-consistently and with no atom moved."], "in_general": "The DFT code finds the band edges self-consistently with spin–orbit coupling, on the ground state's structure. A Rashba or other linear coefficient is half the slope at which the spins' branches part, from where time reversal joins them. In r²SCAN, split-off energies lie typically 5% under the measurements in Carrier and Wei (arXiv:cond-mat/0403409). One giant Rashba splitting matches Sakano's photoemission (arXiv:1205.3005). The gaps are too narrow. The DFT code gives the levels and spins. Our own scripts take their differences and slopes, and take the crystal field out of a split-off energy by Hopfield's model."}, "notes": ["The DFT code calculated the crystal again in r²SCAN with spin–orbit coupling, self-consistently and with no atom moved.", "The crystal has an inversion, which with time reversal keeps every level twofold, so no band's spins are split."], "structure": {"cell": {"a": 6.09, "b": 6.097, "c": 6.189, "beta": 112.89}, "sites": [["Ir", "4e", 0.2275, 0.0004, 0.2085], ["As", "4e", 0.1616, 0.1291, 0.8161], ["As", "4e", 0.3456, 0.6256, 0.1265]], "relaxed_in": "r²SCAN", "starting_structure": "a measured one from the Crystallography Open Database"}, "values": {"band_gap_with_spin–orbit_coupling_in_r²SCAN_in_eV": 0.87, "split-off_energy_of_the_valence_edge_in_r²SCAN_in_eV": null, "spin_splitting_at_the_valence_edge_in_r²SCAN_in_meV": 0, "linear_coefficient_of_the_valence_edge's_spin_splitting_in_r²SCAN_in_eV_Å": 0, "share_of_Rashba's_pattern_in_the_valence_edge's_spins_in_r²SCAN_in_%": 0, "share_of_the_valence_edge's_spins_on_one_axis_in_r²SCAN_in_%": null, "overall_share_of_the_valence_edge's_spins_on_one_axis_in_r²SCAN_in_%": null, "split-off_energy_of_the_conduction_edge_in_r²SCAN_in_eV": null, "spin_splitting_at_the_conduction_edge_in_r²SCAN_in_meV": 0, "linear_coefficient_of_the_conduction_edge's_spin_splitting_in_r²SCAN_in_eV_Å": 0, "share_of_Rashba's_pattern_in_the_conduction_edge's_spins_in_r²SCAN_in_%": 0, "share_of_the_conduction_edge's_spins_on_one_axis_in_r²SCAN_in_%": null, "overall_share_of_the_conduction_edge's_spins_on_one_axis_in_r²SCAN_in_%": null, "valley_splitting_of_the_valence_edge_in_r²SCAN_in_meV": 0}, "notes_on_the_results": {"notes": ["Band gap with the coupling: 0.87 eV, indirect, from the zone-boundary point k = (0.5, 0, 0) to Γ, against 0.91 eV without it. Here k is in the reciprocal axes of the conventional cell.", "Without the coupling, neither edge is a threefold level that lies clear of the other bands, so no split-off energy is given."]}, "run_times": {"this_calculation": ["r²SCAN+SOC single point with band energies (12 atoms, 72 k-points, with a search for the band edges over many further k-points): 20 s on 16 vCPUs (Intel Xeon)."]}}